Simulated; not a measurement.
{"formula": "SnO(SO4)", "space_group": "C2/c", "property": "surface energy and band edges", "of": {"face": "(1 1 0)", "termination": "O, with OS at 1.40 Å beneath it as cut"}, "method": {"name": "r²SCAN on a slab, with HSE06 for the band edges that are marked so", "program": "dft", "known_error": "In our tests on ten faces, ionisation energies were on average 0.4 eV off in HSE06 and 0.8 in r²SCAN, and up to 1.1 and 1.7 too low (MgO), and seven faces' affinities 0.3 and 0.4 eV off on average, and up to 0.9 and 1.2; the surface energy is untested."}, "notes": ["The band edges are the crystal's own, and leave out the face's states in the gap.", "The cut isn't flat, but goes round some atoms.", "The cut breaks 5.4 Sn–O (2.16 Å) bonds per nm², for the two new faces together.", "The slab is bare and stoichiometric. A learned potential (PET-OMat) chose its cut and starting positions, from which r²SCAN relaxed it, with its middle held. A reconstruction may have been missed.", "The values leave out spin–orbit coupling.", "The remaining notes are on the crystal's structure and ground state.", "The gap in r²SCAN is typically 20 to 30% too narrow, by our tests."], "structure": {"cell": {"a": 6.978, "b": 8.288, "c": 7.085, "beta": 115.76}, "sites": [["Sn", "4a", 0, 0, 0], ["S", "4e", 0, 0.3361, 0.25], ["O", "4e", 0, 0.9103, 0.25], ["O", "8f", 0.0891, 0.2345, 0.1355], ["O", "8f", 0.1696, 0.4394, 0.4004]], "relaxed_in": "r²SCAN", "starting_structure": "a calculated one from the Alexandria database", "slab": {"atoms": 56, "thickness_A": 20.0, "surface_cell": {"a": 5.42, "b": 7.09, "gamma": 106.3}}}, "values": {"surface_energy_J_per_m2": 0.45, "ionisation_energy_eV": 9.86, "electron_affinity_eV": 6.12, "ionisation_energy_hse06_eV": 10.82, "electron_affinity_hse06_eV": 5.88, "gap_at_face_eV": 3.15, "filled_surface_states_above_valence_top_eV": 0.59, "tensile_surface_stress_averaged_over_directions_N_per_m": 0.7, "outer_atoms_move_out_from_slab_middle_A": {"O": -0.01}}, "ground_state": {"method": "r²SCAN", "program": "dft", "energy_above_hull_meV_per_atom": 24, "magnetic_order": "none"}, "run_times": {"this_property": ["The learned potential PET-OMat, first guess at the structure, which DFT may not use (14 atoms): 12 s on 4 vCPUs (Intel Xeon).", "The learned potential PET-OMat, screening and relaxations of candidate slabs, 3 runs (at most 128 atoms): from 1.8 min (1 face) to 8.6 min (13 faces) on 16 vCPUs (AMD EPYC), summing to 14 min.", "r²SCAN relaxation in a fixed cell, 6 runs (cell with vacuum): from 13 s (42 atoms, 9 k-points, 7 steps) to 41 s (56 atoms, 9 k-points, 8 steps) on 16 vCPUs, summing to 2.7 min.", "r²SCAN single point, 7 runs (cell with vacuum): from 9 s (42 atoms, 6 k-points) to 30 s (56 atoms, 12 k-points) on 16 vCPUs (Intel Xeon), summing to 2.0 min.", "r²SCAN single point, 5 runs: from 7 s (14 atoms, 60 k-points) to 44 s (56 atoms, 4 k-points, cell with vacuum) on 4 vCPUs (Intel Xeon), summing to 1.8 min.", "r²SCAN single point with band energies, 3 runs (cell with vacuum): from 40 s (56 atoms, 12 k-points, bands at 29 k-points) to 63 s (70 atoms, 9 k-points, bands at 20 k-points) on 16 vCPUs (Intel Xeon), summing to 2.5 min.", "r²SCAN single point with band energies, 2 runs (14 atoms, bands at 1 k-point): 5 s (30 k-points) and 6 s (45 k-points) on 4 vCPUs (Intel Xeon).", "HSE06 single point with band energies (14 atoms, 30 k-points, bands at 1 k-point): 8 s on 16 vCPUs (Intel Xeon).", "HSE06 single point, 3 runs (cell with vacuum): from 35 s (42 atoms, 4 k-points) to 66 s (56 atoms, 4 k-points) on 16 vCPUs (Intel Xeon), summing to 2.6 min.", "Together these used 6.4 vCPU-hours.", "These runs were for 3 cuts of its faces together."]}}